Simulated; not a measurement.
{"formula": "Bi6SnSe10", "space_group": "R-3m", "property": "band gap under pressure", "method": {"name": "r²SCAN+rVV10, from cells of slightly less and more volume with the shape and atoms relaxed, at 0 K", "program": "dft", "known_error": "In our tests of r²SCAN on nine mostly stiff crystals without moments, the gap's dE/d ln V was on average 1.0 eV from the measured one and its dE/dP 7 meV per GPa, though a soft crystal's error per GPa can be many times that."}, "notes": ["Its molecules, chains or layers are only weakly bound to one another, so the modulus, and any slope per GPa, is rough.", "The remaining notes are on the crystal's structure and ground state.", "Without spin–orbit coupling, the gap in r²SCAN+rVV10 of a compound of Pb, Bi or Po can be far wider than the real one, as it is in PbTe and Bi₂Te₃.", "With spin–orbit coupling a gap in r²SCAN+rVV10 is usually too narrow, so it needn't be nearer the real one than the gap without."], "caution": "Some of these results are doubtful; see the notes after them.", "values": {"gap_slope_with_pressure_meV_per_GPa": -121, "gap_slope_with_log_volume_eV": 3.92, "least_direct_gap_slope_with_log_volume_eV": 3.92, "hydrostatic_bulk_modulus_GPa": 32.3}, "structure": {"cell": {"a": 4.154, "c": 98.286}, "sites": [["Bi", "6c", 0, 0, 0.2359], ["Bi", "6c", 0, 0, 0.2956], ["Bi", "6c", 0, 0, 0.4701], ["Sn", "3a", 0, 0, 0], ["Se", "6c", 0, 0, 0.0534], ["Se", "6c", 0, 0, 0.1171], ["Se", "6c", 0, 0, 0.1808], ["Se", "6c", 0, 0, 0.3512], ["Se", "6c", 0, 0, 0.415]], "relaxed_in": "r²SCAN+rVV10", "starting_structure": "a guess, made by putting other elements into another crystal's structure, and relaxing or resizing it with learned potentials"}, "ground_state": {"method": "r²SCAN+rVV10", "program": "dft", "energy_above_hull_meV_per_atom": 4, "band_gap_eV": 0.56, "band_gap_with_spin_orbit_eV": 0.0, "magnetic_order": "none"}, "notes_on_the_results": {"notes": ["With 2% less and more volume (steps of 0.02 in ln V), and the shape and atoms relaxed, the pressure changes by +0.73 and −0.56 GPa, which is a bulk modulus of 32.3 GPa. Each 1% of volume changes a by 0.16% and c by 0.68%.", "The r²SCAN+rVV10 gap changes by −79 meV when squeezed and by +78 meV when stretched, so dE/d ln V is 3.92 eV and dE/dP is −121.3 meV per GPa.", "The gap stays direct, so the least direct gap has nearly the same slope.", "Spin–orbit coupling closes the gap in r²SCAN+rVV10, so these values, which leave it out, may be far off."]}, "run_times": {"this_property": ["r²SCAN+rVV10 relaxation in a fixed cell, 5 runs (17 atoms, 100 k-points): from 13 s (1 step) to 37 s (3 steps) on 16 vCPUs (Intel Xeon), summing to 1.9 min.", "r²SCAN+rVV10 single point with band energies, 3 runs (17 atoms, 64 k-points): from 10 s to 11 s (both of those: bands at 16 k-points) on 16 vCPUs (Intel Xeon), summing to 31 s.", "Together these used 39 vCPU-minutes."]}}